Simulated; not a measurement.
{"formula": "RbBeGaBr4", "space_group": "P2_1/m", "property": "electric field gradients and quadrupole couplings", "method": {"name": "r²SCAN+rVV10", "program": "dft", "known_error": "In our tests on 74 crystals, 83 quadrupole couplings of various elements lay typically 10% from the measured ones, and within 25% four times in five, though small ones can be far off."}, "notes": ["The gradients are for atoms at rest. Vzz is the tensor's principal value of largest size. A coupling is the size of eQVzz/h, for the isotope's tabulated quadrupole moment Q (Stone, IAEA, INDC(NDS)-0833, 2021). A site's number counts its element's sites in the structure's order.", "The remaining notes are on the crystal's structure and ground state.", "The gap of a halide in r²SCAN+rVV10 is typically 25 to 35% too narrow, by our tests."], "caution": "Some of these results are doubtful; see the notes after them.", "structure": {"cell": {"a": 6.441, "b": 7.117, "c": 9.618, "beta": 111.95}, "sites": [["Rb", "2e", 0.1661, 0.25, 0.4052], ["Be", "2e", 0.6798, 0.25, 0.7891], ["Ga", "2e", 0.2964, 0.25, 0.9749], ["Br", "2e", 0.8739, 0.25, 0.0332], ["Br", "2e", 0.9076, 0.25, 0.668], ["Br", "4f", 0.5283, 0.4997, 0.2689]], "relaxed_in": "r²SCAN+rVV10", "starting_structure": "a calculated one from the Alexandria database"}, "values": {"sites": {"Rb": {"Vzz_1e21_V_per_m2": 1.68, "asymmetry": 0.55, "isotope": "87Rb", "quadrupole_coupling_size_MHz": 5.41, "highest_NQR_line_MHz": 2.84}, "Be": {"Vzz_1e21_V_per_m2": 0.072, "asymmetry": 0.81, "isotope": "9Be", "quadrupole_coupling_size_MHz": 0.092, "highest_NQR_line_MHz": 0.051}, "Ga": {"Vzz_1e21_V_per_m2": 2.62, "asymmetry": 0.2, "isotope": "69Ga", "quadrupole_coupling_size_MHz": 10.8, "highest_NQR_line_MHz": 5.44}, "Br1": {"Vzz_1e21_V_per_m2": 14.3, "asymmetry": 0.82, "Vzz_axis": "towards a neighbouring Be", "isotope": "79Br", "quadrupole_coupling_size_MHz": 107, "highest_NQR_line_MHz": 59.0}, "Br2": {"Vzz_1e21_V_per_m2": 16.3, "asymmetry": 0.25, "Vzz_axis": "towards a neighbouring Be", "isotope": "79Br", "quadrupole_coupling_size_MHz": 122, "highest_NQR_line_MHz": 61.5}, "Br3": {"Vzz_1e21_V_per_m2": 15.2, "asymmetry": 0.33, "Vzz_axis": "towards a neighbouring Be", "isotope": "79Br", "quadrupole_coupling_size_MHz": 113, "highest_NQR_line_MHz": 57.8}}}, "ground_state": {"method": "r²SCAN+rVV10", "program": "dft", "energy_above_hull_meV_per_atom": 47, "magnetic_order": "none"}, "notes_on_the_results": {"notes": ["By Löwdin's projections, Br1's p orbital along the axis of Vzz holds 1.69 electrons, and the two across it 1.82 each on average; Br2's p orbital along the axis of Vzz holds 1.69 electrons, and the two across it 1.87 each on average; Br3's p orbital along the axis of Vzz holds 1.67 electrons, and the two across it 1.86 each on average. These counts move charge from anions to cations, so they compare only between sites with like neighbours, and to about 0.03 electron. In our tests an imbalance of under 0.2 electron followed the gradient poorly.", "Where the asymmetry is near 1, Vzz's sign and axis say little."]}, "run_times": {"this_property": ["r²SCAN+rVV10 single point with electric field gradients (14 atoms, 96 k-points): 11 s on 16 vCPUs (Intel Xeon).", "r²SCAN+rVV10 single point (14 atoms, 96 k-points): 7 s on 16 vCPUs (AMD EPYC).", "Together these used 4.8 vCPU-minutes."]}}